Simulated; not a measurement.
{"formula": "Li2Cu5Si4O14", "space_group": "P-1", "property": "electronic permittivity and Born charges", "method": {"name": "HSE06 perturbation theory, with the ions held, on the structure from r²SCAN, in its magnetic order", "program": "dft", "known_error": "In our tests of HSE06 on 15 magnetic insulators, beside four in which it gave no value or didn't finish, the electronic permittivity was typically 6% from the measured one, and no crystal's mean error was much over 10%, except in two compounds of Eu, whose values were 20 and 51% too high."}, "notes": ["The indices and the reflectance, at normal incidence, hold well below the gap and above the vibrations, and the polarisability is by Clausius and Mossotti's relation. A single permittivity is a mean over directions, and the single index and the reflectance follow from the mean electronic permittivity. The principal indices are listed lowest first, and the birefringence is their spread.", "Tensors have x along a and y in the plane of a and b, and a Born tensor is that of the atom at its site's listed position, with a row for each direction of the field. An element's sites are numbered in the structure's order.", "The structure's stability wasn't tested in HSE06.", "The remaining notes are on the crystal's structure and ground state.", "r²SCAN can choose the wrong magnetic order, or give one to a crystal that really has none."], "caution": "The crystal's structure or ground state is in some doubt; see the notes after the results.", "values": {"electronic_permittivity": 3.2, "refractive_index": 1.79, "principal_refractive_indices": [1.69, 1.828, 1.841], "birefringence": 0.151, "reflectance_below_the_gap": 0.08, "electronic_polarisability_Å3_per_formula_unit": 27.3, "electronic_permittivity_tensor": [[3.17, 0.21, -0.11], [0.21, 3.09, 0.12], [-0.11, 0.12, 3.33]], "born_charges_e": [{"site": "Li", "mean": 1.14, "tensor": [[1.17, -0.04, -0.06], [-0.09, 1.17, 0.04], [-0.02, 0.03, 1.08]]}, {"site": "Cu1", "mean": 1.92, "tensor": [[1.46, 0.56, -0.17], [0.62, 2.1, 0.43], [-0.17, 0.34, 2.21]]}, {"site": "Cu2", "mean": 1.98, "tensor": [[2.25, 0.22, -0.11], [0.15, 1.37, 0.1], [-0.06, 0.21, 2.3]]}, {"site": "Cu3", "mean": 2.01, "tensor": [[1.74, 0.46, -0.15], [0.37, 1.98, 0.13], [-0.11, 0.06, 2.31]]}, {"site": "Si1", "mean": 3.27, "tensor": [[3.26, -0.26, -0.25], [0.31, 3.15, 0.25], [-0.28, 0.15, 3.41]]}, {"site": "Si2", "mean": 3.35, "tensor": [[3.43, 0.3, 0.15], [0.25, 3.46, -0.01], [-0.19, 0.17, 3.18]]}, {"site": "O1", "mean": -1.79, "tensor": [[-1.76, -0.33, 0.46], [-0.45, -1.56, -0.06], [0.59, -0.04, -2.04]]}, {"site": "O2", "mean": -1.79, "tensor": [[-1.51, 0.15, -0.21], [0.08, -1.52, 0.03], [-0.32, 0.24, -2.34]]}, {"site": "O3", "mean": -1.81, "tensor": [[-2.23, -0.46, -0.22], [-0.49, -1.44, -0.24], [-0.13, -0.25, -1.76]]}, {"site": "O4", "mean": -1.81, "tensor": [[-1.81, 0.43, 0.17], [0.36, -1.71, -0.15], [0.24, -0.29, -1.89]]}, {"site": "O5", "mean": -1.81, "tensor": [[-1.68, -0.5, 0.41], [-0.5, -1.72, 0.14], [0.47, 0.1, -2.04]]}, {"site": "O6", "mean": -1.81, "tensor": [[-2.0, -0.02, -0.01], [0.04, -2.01, 0.38], [0.01, 0.32, -1.42]]}, {"site": "O7", "mean": -1.9, "tensor": [[-1.58, -0.22, -0.1], [-0.33, -2.22, -0.83], [-0.12, -0.86, -1.91]]}]}, "structure": {"cell": {"a": 5.455, "b": 7.409, "c": 7.764, "alpha": 114.82, "beta": 90.16, "gamma": 106.26}, "sites": [["Li", "2i", 0.2341, 0.1097, 0.4483], ["Cu", "1a", 0, 0, 0], ["Cu", "2i", 0.0799, 0.3888, 0.8147], ["Cu", "2i", 0.3328, 0.4238, 0.2868], ["Si", "2i", 0.1997, 0.7853, 0.5975], ["Si", "2i", 0.4961, 0.2277, 0.8589], ["O", "2i", 0.0312, 0.1854, 0.2661], ["O", "2i", 0.1046, 0.8241, 0.4214], ["O", "2i", 0.2091, 0.6495, 0.0394], ["O", "2i", 0.2893, 0.5824, 0.5459], ["O", "2i", 0.3025, 0.2272, 0.018], ["O", "2i", 0.4098, 0.3366, 0.7324], ["O", "2i", 0.4643, 0.9831, 0.7165]], "relaxed_in": "r²SCAN", "starting_structure": "a measured one from the Crystallography Open Database"}, "ground_state": {"method": "r²SCAN", "program": "dft", "energy_above_hull_meV_per_atom": 42, "magnetic_order": "antiferromagnetic"}, "notes_on_the_results": {"notes": ["The remaining notes are on the crystal's structure and ground state.", "Without a U, the gap in r²SCAN of a compound with moments on an open d shell can be several times too narrow."]}, "run_times": {"this_property": ["HSE06 single point (50 atoms, 12 k-points, spin-polarised): 74 s on 16 vCPUs (Intel Xeon).", "HSE06 DFPT permittivity and Born charges with their ground state (50 atoms, 12 k-points, further k-points of its own for the field's response, spin-polarised): 24 min on 32 vCPUs (Intel Xeon).", "Together these used 13 vCPU-hours."]}}